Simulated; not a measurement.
{"series": "X• + H₂ → X–H + H (X is the site's own atom), at the dangling bond that H182 leaves in a stack of Si₃N₄ on the polar faces of Al₀.₂₅Ga₀.₇₅N, and in stacks of the same bonding, by the channel's share of Al", "what_changes": "the channel's share of Al", "about": "These values are gathered from the members' own records, and the series may have further members that aren't given here. A pair of members is compared in the methods that have both. The methods disagree on it if two put it in opposite orders, each by more than any stated margin, and it's otherwise too close to tell if one is within that margin. Signs are counted likewise. A percentage is null where the mean size is within the margin. Agreement between methods doesn't show that they're right.", "quantities": [{"quantity": "the barrier from the start, in eV", "methods_and_checks": ["Plane-wave PAW DFT, with waves that fade out about a cutoff of 510 eV and end at 561, the one k-point (¼, ¼, ¼) and 0.01 eV of Gaussian smearing. A learned potential proposed each route, and r²SCAN and HSE06 each relaxed its ends and its elastic band, unless a member's note says otherwise. The other hybrids are single points on HSE06's path, and the other functionals on r²SCAN's. Each member has its own lowest route, so the partner atoms can differ, as well as what the series changes. A route has a start and an end. Each is this route's own local minimum, with the reactants or the products side by side, and their lowest form can lie well under it. A site alone was relaxed once from the clean stack's structure, with no search for lower forms. Against 10 measured activation energies of H₂'s reaction with dangling bonds and of the H's loss, with zero-point terms, HSE06 was 0.35 eV off on average (16% of their size). That missed our marks, but beat predicting no change between like cases. The others' mean misses were: HISS 0.36 eV (17%), r²SCAN 0.39 eV (18%). At the Si and Ge of a channel, its barriers counted from H₂ in the gas were on average 0.33 eV too low (21%), and its energies to free an H atom 0.48 eV too high (18%). Some of the measured barriers count from H₂ dissolved in the oxide, which could move that first error by 0.1 eV (6%) either way. Those are all in Si, SiGe, SiC or SiO₂, and no other material's, passivant's or step's energy was checked."], "members": [{"member": "0%: a dangling bond on N, backed by two Si, with GaN", "note": "In HSE06 the program warned that an end may lie above its minimum, which would make the barrier from it too low. In HSE06 the path from the start has to climb at least 0.53 eV out of a well past the top, which is more than its barrier. So no rate is given that way. In HSE06 the path passes a well of at least 0.53 eV, so it is more than one step, and only one of its tops was climbed. In HSE06 the path dips at least 0.47 eV under its end on that side of the top, so the barrier from that dip is higher. In r²SCAN the H that is given off ends bonded to Si205, and not as a free atom. In r²SCAN the start lies under 0.03 eV below the top, and so is hardly a minimum.", "HSE06": 0.06, "HISS": 0.11, "LC-ωPBE": 0.1, "r²SCAN": 0.03, "r²SCAN+rVV10": 0.03, "RPBE": 0.0}, {"member": "25%: a dangling bond on N, backed by two Si, with Al₀.₂₅Ga₀.₇₅N", "note": "In HSE06 the program warned that an end may lie above its minimum, which would make the barrier from it too low. In HSE06 the path from the start has to climb at least 0.93 eV out of a well past the top, which is more than its barrier. So no rate is given that way. In HSE06 the path passes a well of at least 0.93 eV, so it is more than one step, and only one of its tops was climbed. In HSE06 the path dips at least 0.81 eV under its end on that side of the top, so the barrier from that dip is higher. In r²SCAN the H that is given off ends bonded to Si205, and not as a free atom. In r²SCAN the start lies under 0.03 eV below the top, and so is hardly a minimum. The two paths differ in whether Si205–H294 changes, so some of the functionals' spread may come from that.", "HSE06": 0.07, "HISS": 0.11, "LC-ωPBE": 0.11, "r²SCAN": 0.03, "r²SCAN+rVV10": 0.03, "RPBE": 0.0}], "agreement": {"margin": 0.05, "all methods": {"on_each_member's_sign": {"agree": 0, "disagree": 0, "too_close_to_tell": 2}, "on_each_pair's_order": {"agree": 0, "disagree": 0, "too_close_to_tell": 1}}, "HISS against HSE06": {"on_each_member's_sign": {"agree": 2, "disagree": 0}, "on_each_pair's_order": {"agree": 0, "disagree": 0, "too_close_to_tell": 1}, "mean_difference": 0.045, "mean_absolute_difference_as_percent_of_the_mean_size": 69.2, "mean_absolute_difference_in_changes_between_members_as_percent_of_their_mean_size": null}, "LC-ωPBE against HSE06": {"on_each_member's_sign": {"agree": 2, "disagree": 0}, "on_each_pair's_order": {"agree": 0, "disagree": 0, "too_close_to_tell": 1}, "mean_difference": 0.04, "mean_absolute_difference_as_percent_of_the_mean_size": 61.5, "mean_absolute_difference_in_changes_between_members_as_percent_of_their_mean_size": null}, "r²SCAN against HSE06": {"on_each_member's_sign": {"agree": 0, "disagree": 0, "too_close_to_tell": 2}, "on_each_pair's_order": {"agree": 0, "disagree": 0, "too_close_to_tell": 1}, "mean_difference": -0.035, "mean_absolute_difference_as_percent_of_the_mean_size": 53.8, "mean_absolute_difference_in_changes_between_members_as_percent_of_their_mean_size": null}, "r²SCAN+rVV10 against HSE06": {"on_each_member's_sign": {"agree": 0, "disagree": 0, "too_close_to_tell": 2}, "on_each_pair's_order": {"agree": 0, "disagree": 0, "too_close_to_tell": 1}, "mean_difference": -0.035, "mean_absolute_difference_as_percent_of_the_mean_size": 53.8, "mean_absolute_difference_in_changes_between_members_as_percent_of_their_mean_size": null}, "RPBE against HSE06": {"on_each_member's_sign": {"agree": 0, "disagree": 0, "too_close_to_tell": 2}, "on_each_pair's_order": {"agree": 0, "disagree": 0, "too_close_to_tell": 1}, "mean_difference": -0.065, "mean_absolute_difference_as_percent_of_the_mean_size": 100.0, "mean_absolute_difference_in_changes_between_members_as_percent_of_their_mean_size": null}}}, {"quantity": "the reverse barrier, in eV", "methods_and_checks": ["Plane-wave PAW DFT, with waves that fade out about a cutoff of 510 eV and end at 561, the one k-point (¼, ¼, ¼) and 0.01 eV of Gaussian smearing. A learned potential proposed each route, and r²SCAN and HSE06 each relaxed its ends and its elastic band, unless a member's note says otherwise. The other hybrids are single points on HSE06's path, and the other functionals on r²SCAN's. Each member has its own lowest route, so the partner atoms can differ, as well as what the series changes. A route has a start and an end. Each is this route's own local minimum, with the reactants or the products side by side, and their lowest form can lie well under it. A site alone was relaxed once from the clean stack's structure, with no search for lower forms. Against 10 measured activation energies of H₂'s reaction with dangling bonds and of the H's loss, with zero-point terms, HSE06 was 0.35 eV off on average (16% of their size). That missed our marks, but beat predicting no change between like cases. The others' mean misses were: HISS 0.36 eV (17%), r²SCAN 0.39 eV (18%). At the Si and Ge of a channel, its barriers counted from H₂ in the gas were on average 0.33 eV too low (21%), and its energies to free an H atom 0.48 eV too high (18%). Some of the measured barriers count from H₂ dissolved in the oxide, which could move that first error by 0.1 eV (6%) either way. Those are all in Si, SiGe, SiC or SiO₂, and no other material's, passivant's or step's energy was checked."], "members": [{"member": "0%: a dangling bond on N, backed by two Si, with GaN", "note": "In HSE06 the program warned that an end may lie above its minimum, which would make the barrier from it too low. In HSE06 the path from the start has to climb at least 0.53 eV out of a well past the top, which is more than its barrier. So no rate is given that way. In HSE06 the path passes a well of at least 0.53 eV, so it is more than one step, and only one of its tops was climbed. In HSE06 the path dips at least 0.47 eV under its end on that side of the top, so the barrier from that dip is higher. In r²SCAN the H that is given off ends bonded to Si205, and not as a free atom. In r²SCAN the start lies under 0.03 eV below the top, and so is hardly a minimum.", "HSE06": 1.16, "HISS": 1.16, "LC-ωPBE": 1.25, "r²SCAN": 1.07, "r²SCAN+rVV10": 1.08, "RPBE": 1.02}, {"member": "25%: a dangling bond on N, backed by two Si, with Al₀.₂₅Ga₀.₇₅N", "note": "In HSE06 the program warned that an end may lie above its minimum, which would make the barrier from it too low. In HSE06 the path from the start has to climb at least 0.93 eV out of a well past the top, which is more than its barrier. So no rate is given that way. In HSE06 the path passes a well of at least 0.93 eV, so it is more than one step, and only one of its tops was climbed. In HSE06 the path dips at least 0.81 eV under its end on that side of the top, so the barrier from that dip is higher. In r²SCAN the H that is given off ends bonded to Si205, and not as a free atom. In r²SCAN the start lies under 0.03 eV below the top, and so is hardly a minimum. The two paths differ in whether Si205–H294 changes, so some of the functionals' spread may come from that.", "HSE06": 1.17, "HISS": 1.17, "LC-ωPBE": 1.26, "r²SCAN": 1.08, "r²SCAN+rVV10": 1.08, "RPBE": 1.03}], "agreement": {"margin": 0.05, "all methods": {"on_each_member's_sign": {"agree": 2, "disagree": 0}, "on_each_pair's_order": {"agree": 0, "disagree": 0, "too_close_to_tell": 1}}, "HISS against HSE06": {"on_each_member's_sign": {"agree": 2, "disagree": 0}, "on_each_pair's_order": {"agree": 0, "disagree": 0, "too_close_to_tell": 1}, "mean_difference": 0.0, "mean_absolute_difference_as_percent_of_the_mean_size": 0.0, "mean_absolute_difference_in_changes_between_members_as_percent_of_their_mean_size": null}, "LC-ωPBE against HSE06": {"on_each_member's_sign": {"agree": 2, "disagree": 0}, "on_each_pair's_order": {"agree": 0, "disagree": 0, "too_close_to_tell": 1}, "mean_difference": 0.09, "mean_absolute_difference_as_percent_of_the_mean_size": 7.7, "mean_absolute_difference_in_changes_between_members_as_percent_of_their_mean_size": null}, "r²SCAN against HSE06": {"on_each_member's_sign": {"agree": 2, "disagree": 0}, "on_each_pair's_order": {"agree": 0, "disagree": 0, "too_close_to_tell": 1}, "mean_difference": -0.09, "mean_absolute_difference_as_percent_of_the_mean_size": 7.7, "mean_absolute_difference_in_changes_between_members_as_percent_of_their_mean_size": null}, "r²SCAN+rVV10 against HSE06": {"on_each_member's_sign": {"agree": 2, "disagree": 0}, "on_each_pair's_order": {"agree": 0, "disagree": 0, "too_close_to_tell": 1}, "mean_difference": -0.085, "mean_absolute_difference_as_percent_of_the_mean_size": 7.3, "mean_absolute_difference_in_changes_between_members_as_percent_of_their_mean_size": null}, "RPBE against HSE06": {"on_each_member's_sign": {"agree": 2, "disagree": 0}, "on_each_pair's_order": {"agree": 0, "disagree": 0, "too_close_to_tell": 1}, "mean_difference": -0.14, "mean_absolute_difference_as_percent_of_the_mean_size": 12.0, "mean_absolute_difference_in_changes_between_members_as_percent_of_their_mean_size": null}}}, {"quantity": "the reaction energy, in eV", "methods_and_checks": ["Plane-wave PAW DFT, with waves that fade out about a cutoff of 510 eV and end at 561, the one k-point (¼, ¼, ¼) and 0.01 eV of Gaussian smearing. A learned potential proposed each route, and r²SCAN and HSE06 each relaxed its ends and its elastic band, unless a member's note says otherwise. The other hybrids are single points on HSE06's path, and the other functionals on r²SCAN's. Each member has its own lowest route, so the partner atoms can differ, as well as what the series changes. A route has a start and an end. Each is this route's own local minimum, with the reactants or the products side by side, and their lowest form can lie well under it. A site alone was relaxed once from the clean stack's structure, with no search for lower forms. Against 10 measured activation energies of H₂'s reaction with dangling bonds and of the H's loss, with zero-point terms, HSE06 was 0.35 eV off on average (16% of their size). That missed our marks, but beat predicting no change between like cases. The others' mean misses were: HISS 0.36 eV (17%), r²SCAN 0.39 eV (18%). At the Si and Ge of a channel, its barriers counted from H₂ in the gas were on average 0.33 eV too low (21%), and its energies to free an H atom 0.48 eV too high (18%). Some of the measured barriers count from H₂ dissolved in the oxide, which could move that first error by 0.1 eV (6%) either way. Those are all in Si, SiGe, SiC or SiO₂, and no other material's, passivant's or step's energy was checked."], "members": [{"member": "0%: a dangling bond on N, backed by two Si, with GaN", "note": "In HSE06 the program warned that an end may lie above its minimum, which would make the barrier from it too low. In HSE06 the path from the start has to climb at least 0.53 eV out of a well past the top, which is more than its barrier. So no rate is given that way. In HSE06 the path passes a well of at least 0.53 eV, so it is more than one step, and only one of its tops was climbed. In HSE06 the path dips at least 0.47 eV under its end on that side of the top, so the barrier from that dip is higher. In r²SCAN the H that is given off ends bonded to Si205, and not as a free atom. In r²SCAN the start lies under 0.03 eV below the top, and so is hardly a minimum.", "HSE06": -1.1, "HISS": -1.06, "LC-ωPBE": -1.15, "r²SCAN": -1.04, "r²SCAN+rVV10": -1.05, "RPBE": -1.02}, {"member": "25%: a dangling bond on N, backed by two Si, with Al₀.₂₅Ga₀.₇₅N", "note": "In HSE06 the program warned that an end may lie above its minimum, which would make the barrier from it too low. In HSE06 the path from the start has to climb at least 0.93 eV out of a well past the top, which is more than its barrier. So no rate is given that way. In HSE06 the path passes a well of at least 0.93 eV, so it is more than one step, and only one of its tops was climbed. In HSE06 the path dips at least 0.81 eV under its end on that side of the top, so the barrier from that dip is higher. In r²SCAN the H that is given off ends bonded to Si205, and not as a free atom. In r²SCAN the start lies under 0.03 eV below the top, and so is hardly a minimum. The two paths differ in whether Si205–H294 changes, so some of the functionals' spread may come from that.", "HSE06": -1.11, "HISS": -1.06, "LC-ωPBE": -1.15, "r²SCAN": -1.05, "r²SCAN+rVV10": -1.05, "RPBE": -1.03}], "agreement": {"margin": 0.05, "all methods": {"on_each_member's_sign": {"agree": 2, "disagree": 0}, "on_each_pair's_order": {"agree": 0, "disagree": 0, "too_close_to_tell": 1}}, "HISS against HSE06": {"on_each_member's_sign": {"agree": 2, "disagree": 0}, "on_each_pair's_order": {"agree": 0, "disagree": 0, "too_close_to_tell": 1}, "mean_difference": 0.045, "mean_absolute_difference_as_percent_of_the_mean_size": 4.1, "mean_absolute_difference_in_changes_between_members_as_percent_of_their_mean_size": null}, "LC-ωPBE against HSE06": {"on_each_member's_sign": {"agree": 2, "disagree": 0}, "on_each_pair's_order": {"agree": 0, "disagree": 0, "too_close_to_tell": 1}, "mean_difference": -0.045, "mean_absolute_difference_as_percent_of_the_mean_size": 4.1, "mean_absolute_difference_in_changes_between_members_as_percent_of_their_mean_size": null}, "r²SCAN against HSE06": {"on_each_member's_sign": {"agree": 2, "disagree": 0}, "on_each_pair's_order": {"agree": 0, "disagree": 0, "too_close_to_tell": 1}, "mean_difference": 0.06, "mean_absolute_difference_as_percent_of_the_mean_size": 5.4, "mean_absolute_difference_in_changes_between_members_as_percent_of_their_mean_size": null}, "r²SCAN+rVV10 against HSE06": {"on_each_member's_sign": {"agree": 2, "disagree": 0}, "on_each_pair's_order": {"agree": 0, "disagree": 0, "too_close_to_tell": 1}, "mean_difference": 0.055, "mean_absolute_difference_as_percent_of_the_mean_size": 5.0, "mean_absolute_difference_in_changes_between_members_as_percent_of_their_mean_size": null}, "RPBE against HSE06": {"on_each_member's_sign": {"agree": 2, "disagree": 0}, "on_each_pair's_order": {"agree": 0, "disagree": 0, "too_close_to_tell": 1}, "mean_difference": 0.08, "mean_absolute_difference_as_percent_of_the_mean_size": 7.2, "mean_absolute_difference_in_changes_between_members_as_percent_of_their_mean_size": null}}}, {"quantity": "the top's height over the separated reactants, with the site neutral, any molecule in the gas and any carrier at the band edge of the material that each member names, in eV", "methods_and_checks": ["Plane-wave PAW DFT, with waves that fade out about a cutoff of 510 eV and end at 561, the one k-point (¼, ¼, ¼) and 0.01 eV of Gaussian smearing. A learned potential proposed each route, and r²SCAN and HSE06 each relaxed its ends and its elastic band, unless a member's note says otherwise. The other hybrids are single points on HSE06's path, and the other functionals on r²SCAN's. Each member has its own lowest route, so the partner atoms can differ, as well as what the series changes. A route has a start and an end. Each is this route's own local minimum, with the reactants or the products side by side, and their lowest form can lie well under it. A site alone was relaxed once from the clean stack's structure, with no search for lower forms. Against 10 measured activation energies of H₂'s reaction with dangling bonds and of the H's loss, with zero-point terms, HSE06 was 0.35 eV off on average (16% of their size). That missed our marks, but beat predicting no change between like cases. The others' mean misses were: HISS 0.36 eV (17%), r²SCAN 0.39 eV (18%). At the Si and Ge of a channel, its barriers counted from H₂ in the gas were on average 0.33 eV too low (21%), and its energies to free an H atom 0.48 eV too high (18%). Some of the measured barriers count from H₂ dissolved in the oxide, which could move that first error by 0.1 eV (6%) either way. Those are all in Si, SiGe, SiC or SiO₂, and no other material's, passivant's or step's energy was checked."], "members": [{"member": "0%: a dangling bond on N, backed by two Si, with GaN", "note": "In HSE06 the program warned that an end may lie above its minimum, which would make the barrier from it too low. In HSE06 the path from the start has to climb at least 0.53 eV out of a well past the top, which is more than its barrier. So no rate is given that way. In HSE06 the path passes a well of at least 0.53 eV, so it is more than one step, and only one of its tops was climbed. In HSE06 the path dips at least 0.47 eV under its end on that side of the top, so the barrier from that dip is higher. In r²SCAN the H that is given off ends bonded to Si205, and not as a free atom. In r²SCAN the start lies under 0.03 eV below the top, and so is hardly a minimum.", "HSE06": 1.17, "HISS": 1.18, "LC-ωPBE": 1.2, "r²SCAN": 1.13, "r²SCAN+rVV10": 1.01, "RPBE": 1.48}, {"member": "25%: a dangling bond on N, backed by two Si, with Al₀.₂₅Ga₀.₇₅N", "note": "In HSE06 the program warned that an end may lie above its minimum, which would make the barrier from it too low. In HSE06 the path from the start has to climb at least 0.93 eV out of a well past the top, which is more than its barrier. So no rate is given that way. In HSE06 the path passes a well of at least 0.93 eV, so it is more than one step, and only one of its tops was climbed. In HSE06 the path dips at least 0.81 eV under its end on that side of the top, so the barrier from that dip is higher. In r²SCAN the H that is given off ends bonded to Si205, and not as a free atom. In r²SCAN the start lies under 0.03 eV below the top, and so is hardly a minimum. The two paths differ in whether Si205–H294 changes, so some of the functionals' spread may come from that.", "HSE06": 1.18, "HISS": 1.19, "LC-ωPBE": 1.21, "r²SCAN": 1.13, "r²SCAN+rVV10": 1.02, "RPBE": 1.48}], "agreement": {"margin": 0.05, "all methods": {"on_each_member's_sign": {"agree": 2, "disagree": 0}, "on_each_pair's_order": {"agree": 0, "disagree": 0, "too_close_to_tell": 1}}, "HISS against HSE06": {"on_each_member's_sign": {"agree": 2, "disagree": 0}, "on_each_pair's_order": {"agree": 0, "disagree": 0, "too_close_to_tell": 1}, "mean_difference": 0.01, "mean_absolute_difference_as_percent_of_the_mean_size": 0.9, "mean_absolute_difference_in_changes_between_members_as_percent_of_their_mean_size": null}, "LC-ωPBE against HSE06": {"on_each_member's_sign": {"agree": 2, "disagree": 0}, "on_each_pair's_order": {"agree": 0, "disagree": 0, "too_close_to_tell": 1}, "mean_difference": 0.03, "mean_absolute_difference_as_percent_of_the_mean_size": 2.6, "mean_absolute_difference_in_changes_between_members_as_percent_of_their_mean_size": null}, "r²SCAN against HSE06": {"on_each_member's_sign": {"agree": 2, "disagree": 0}, "on_each_pair's_order": {"agree": 0, "disagree": 0, "too_close_to_tell": 1}, "mean_difference": -0.045, "mean_absolute_difference_as_percent_of_the_mean_size": 3.8, "mean_absolute_difference_in_changes_between_members_as_percent_of_their_mean_size": null}, "r²SCAN+rVV10 against HSE06": {"on_each_member's_sign": {"agree": 2, "disagree": 0}, "on_each_pair's_order": {"agree": 0, "disagree": 0, "too_close_to_tell": 1}, "mean_difference": -0.16, "mean_absolute_difference_as_percent_of_the_mean_size": 13.6, "mean_absolute_difference_in_changes_between_members_as_percent_of_their_mean_size": null}, "RPBE against HSE06": {"on_each_member's_sign": {"agree": 2, "disagree": 0}, "on_each_pair's_order": {"agree": 0, "disagree": 0, "too_close_to_tell": 1}, "mean_difference": 0.305, "mean_absolute_difference_as_percent_of_the_mean_size": 26.0, "mean_absolute_difference_in_changes_between_members_as_percent_of_their_mean_size": null}}}, {"quantity": "the reaction energy between the separated reactants and products, in eV", "methods_and_checks": ["Plane-wave PAW DFT, with waves that fade out about a cutoff of 510 eV and end at 561, the one k-point (¼, ¼, ¼) and 0.01 eV of Gaussian smearing. A learned potential proposed each route, and r²SCAN and HSE06 each relaxed its ends and its elastic band, unless a member's note says otherwise. The other hybrids are single points on HSE06's path, and the other functionals on r²SCAN's. Each member has its own lowest route, so the partner atoms can differ, as well as what the series changes. A route has a start and an end. Each is this route's own local minimum, with the reactants or the products side by side, and their lowest form can lie well under it. A site alone was relaxed once from the clean stack's structure, with no search for lower forms. Against 10 measured activation energies of H₂'s reaction with dangling bonds and of the H's loss, with zero-point terms, HSE06 was 0.35 eV off on average (16% of their size). That missed our marks, but beat predicting no change between like cases. The others' mean misses were: HISS 0.36 eV (17%), r²SCAN 0.39 eV (18%). At the Si and Ge of a channel, its barriers counted from H₂ in the gas were on average 0.33 eV too low (21%), and its energies to free an H atom 0.48 eV too high (18%). Some of the measured barriers count from H₂ dissolved in the oxide, which could move that first error by 0.1 eV (6%) either way. Those are all in Si, SiGe, SiC or SiO₂, and no other material's, passivant's or step's energy was checked."], "members": [{"member": "0%: a dangling bond on N, backed by two Si, with GaN", "note": "In HSE06 the program warned that an end may lie above its minimum, which would make the barrier from it too low. In HSE06 the path from the start has to climb at least 0.53 eV out of a well past the top, which is more than its barrier. So no rate is given that way. In HSE06 the path passes a well of at least 0.53 eV, so it is more than one step, and only one of its tops was climbed. In HSE06 the path dips at least 0.47 eV under its end on that side of the top, so the barrier from that dip is higher. In r²SCAN the H that is given off ends bonded to Si205, and not as a free atom. In r²SCAN the start lies under 0.03 eV below the top, and so is hardly a minimum.", "HSE06": -0.23, "HISS": -0.37, "LC-ωPBE": -0.46, "r²SCAN": 0.03, "r²SCAN+rVV10": -0.02, "RPBE": 0.25}, {"member": "25%: a dangling bond on N, backed by two Si, with Al₀.₂₅Ga₀.₇₅N", "note": "In HSE06 the program warned that an end may lie above its minimum, which would make the barrier from it too low. In HSE06 the path from the start has to climb at least 0.93 eV out of a well past the top, which is more than its barrier. So no rate is given that way. In HSE06 the path passes a well of at least 0.93 eV, so it is more than one step, and only one of its tops was climbed. In HSE06 the path dips at least 0.81 eV under its end on that side of the top, so the barrier from that dip is higher. In r²SCAN the H that is given off ends bonded to Si205, and not as a free atom. In r²SCAN the start lies under 0.03 eV below the top, and so is hardly a minimum. The two paths differ in whether Si205–H294 changes, so some of the functionals' spread may come from that.", "HSE06": -0.23, "HISS": -0.37, "LC-ωPBE": -0.46, "r²SCAN": 0.03, "r²SCAN+rVV10": -0.01, "RPBE": 0.25}], "agreement": {"margin": 0.05, "all methods": {"on_each_member's_sign": {"agree": 0, "disagree": 2}, "on_each_pair's_order": {"agree": 0, "disagree": 0, "too_close_to_tell": 1}}, "HISS against HSE06": {"on_each_member's_sign": {"agree": 2, "disagree": 0}, "on_each_pair's_order": {"agree": 0, "disagree": 0, "too_close_to_tell": 1}, "mean_difference": -0.14, "mean_absolute_difference_as_percent_of_the_mean_size": 60.9, "mean_absolute_difference_in_changes_between_members_as_percent_of_their_mean_size": null}, "LC-ωPBE against HSE06": {"on_each_member's_sign": {"agree": 2, "disagree": 0}, "on_each_pair's_order": {"agree": 0, "disagree": 0, "too_close_to_tell": 1}, "mean_difference": -0.23, "mean_absolute_difference_as_percent_of_the_mean_size": 100.0, "mean_absolute_difference_in_changes_between_members_as_percent_of_their_mean_size": null}, "r²SCAN against HSE06": {"on_each_member's_sign": {"agree": 0, "disagree": 0, "too_close_to_tell": 2}, "on_each_pair's_order": {"agree": 0, "disagree": 0, "too_close_to_tell": 1}, "mean_difference": 0.26, "mean_absolute_difference_as_percent_of_the_mean_size": 113.0, "mean_absolute_difference_in_changes_between_members_as_percent_of_their_mean_size": null}, "r²SCAN+rVV10 against HSE06": {"on_each_member's_sign": {"agree": 0, "disagree": 0, "too_close_to_tell": 2}, "on_each_pair's_order": {"agree": 0, "disagree": 0, "too_close_to_tell": 1}, "mean_difference": 0.215, "mean_absolute_difference_as_percent_of_the_mean_size": 93.5, "mean_absolute_difference_in_changes_between_members_as_percent_of_their_mean_size": null}, "RPBE against HSE06": {"on_each_member's_sign": {"agree": 0, "disagree": 2}, "on_each_pair's_order": {"agree": 0, "disagree": 0, "too_close_to_tell": 1}, "mean_difference": 0.48, "mean_absolute_difference_as_percent_of_the_mean_size": 208.7, "mean_absolute_difference_in_changes_between_members_as_percent_of_their_mean_size": null}}}]}